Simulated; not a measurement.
{"layers_of": "CHC", "formula": "C2H", "series": "Only the coverage changes.", "face": "NiSi(010)", "about": "Part of a network of reactions for the thermal atomic layer deposition of NiSi on itself. The slab was cut from the crystal at rev-vdW-DF2's lattice (a = 5.156, b = 3.364, c = 5.600 Å), and is 6.7 Å thick, with its lowest 40% of atoms held and Ni and Si outermost. In rev-vdW-DF2 its surface energy is 16% above that of the lowest face that was tried, (111), at chemical potentials midway between those of the film's equilibria with its two neighbouring solids. In rev-vdW-DF2's tests of this slab with Cl, CO and an adatom, a finer k-mesh than the energies' moved an energy of adsorption by up to 0.01 eV (0.9%), a wider cell (where the site was the same) by 0.05 eV (3.9%), and more held layers by 0.03 eV (2.3%), where the percentages are of those energies' mean size. Large adsorbates in the wide cell also shift the top atoms sideways, by up to 0.5 Å, which those tests don't cover. ", "method": "Plane-wave PAW DFT in our DFT code. rev-vdW-DF2 made the structures and vibrations, from starts that learned potentials proposed, and r²SCAN+rVV10, optB88-vdW and RPBE are single points on those structures. optB88-vdW is close kin to rev-vdW-DF2, so their agreement shows little. RPBE has no dispersion, so it binds large fragments too weakly, to the slab and to each other. A star marks what is adsorbed. Energies are electronic, with no zero-point energy unless they say so. PET-MAD ran with D3 dispersion. The slab is Ni40Si40, with its lowest 32 atoms held, in a cell of 1.16 nm² by 25 Å, with a dipole correction. Its k-mesh is 2×2 shifted for structures and 3×3 shifted for energies, which are extrapolated from a Gaussian smearing of 0.2 eV. Each energy had a search for lower electronic states. rev-vdW-DF2's also tested for a magnet, and the other methods have spin only where it found one. Each layer is the lowest that was found with every copy whole and touching the slab, and with no atom of the slab over about 1.8 Å from its site. It has to repeat with the cell, so an order that doesn't fit is missed. Copies may not come within bonding distance, of about 1.25 single bonds, except by metal, Si or B atoms, or as bare P. Nothing here tests a layer against breaking up, or against a compound of the film.", "known_errors": ["Against 9 binding energies of H, O and small molecules on Ru, Rh and Ir, derived from measurements, the mean absolute error was 0.33 eV (29% of the mean size) in rev-vdW-DF2, 0.49 (43%) in r²SCAN+rVV10, 0.33 (29%) in optB88-vdW and 0.29 (25%) in RPBE. In rev-vdW-DF2, all of them were too strong. RPBE's error is mostly that of NH₃ and two alkanes, which it binds too weakly or not at all. In rev-vdW-DF2, 7 differences between them of over 0.2 eV (0.61 on average) were 25% off, and 100% had the right sign. So rev-vdW-DF2 missed our pass mark (0.2 eV and 25%, with differences under 50% off and 85% right in sign). Trends between faces are barely tested. No measured case had a halogen, a precursor or a large ligand, or was on Mo or a compound.", "Against the 7 densest layers seen in vacuum on Ru and Rh, the mean absolute error was 0.10 of a layer (17% of the mean size) in rev-vdW-DF2, 0.14 (23%) in r²SCAN+rVV10, 0.10 (17%) in optB88-vdW and 0.08 (14%) in RPBE. Ours end where one more molecule binds by under 30 kT, partly at assumed temperatures, and Cl's and Br's were 56% and 31% too dense in rev-vdW-DF2, though slow sticking may limit the measured ones. Against 2 measured falls of binding with coverage on Ru, the mean absolute error was 0.18 eV (41% of the mean size) in rev-vdW-DF2, 0.15 (34%) in r²SCAN+rVV10, 0.18 (40%) in optB88-vdW and 0.07 (16%) in RPBE. So rev-vdW-DF2 met our pass mark (20% in the layers, and 0.2 eV and 50% in the falls). No measured case was of a large ligand, or on Mo or a compound.", "For 42 random fragments and faces, a search twice as long from another seed differed by 0.010 eV a copy on average over 216 counts (4% of their mean change with coverage), and 0.24 at worst, where no atom of the slab had moved by over 0.8 Å. Where one had, it was 0.037 eV a copy on average over 69 counts (11% of their mean change with coverage), and 0.23 at worst.", "In 54 random cases with no spin in the narrower cells, VASP's r²SCAN+rVV10 gave the changes in a copy's mean energy with coverage within 0.011 eV of this program's on average (2.4% of their mean size), and 0.05 eV at worst."], "search": "At each count the learned potential PET-MAD began 64 to 112 relaxations, of ordered and random arrangements and of changes to the lowest. Another learned potential also ranked the lowest, with short anneals. DFT relaxed up to 5 of each count, and a lower one may exist.", "reaction": "2 CH4(g) → CHC* + 3.5 H2(g)", "how_to_read": "A further copy's energy is the mean for those added since the row before. Structures have z from the clean slab's highest atom. Distances between copies leave out H. Only the last listed copy vibrates, with everything else still, and it needn't be a typical one.", "clean_face_in_rev-vdW-DF2": {"sides_Å": [[11.2, 0.0], [-5.6, 10.31]], "repeats_of_its_smallest_cell": 4, "work_function_eV": 5.01, "highest_atoms_Å": "Si 0.46 4.22 -1.63; Si 6.07 4.22 -1.63; Si 0.46 9.38 -1.63; Si 6.07 9.37 -1.63; Si 2.33 1.64 -1.63; Si 7.93 1.64 -1.63; Si 2.33 6.80 -1.62; Si -3.27 6.80 -1.63; Ni 4.52 2.54 -1.64; Ni -1.08 2.54 -1.64; Ni 4.52 7.70 -1.64; Ni -1.08 7.70 -1.64; Ni 3.88 5.13 -1.64; Ni -1.72 5.12 -1.64; Ni 3.88 10.28 -1.64; Ni -1.72 10.28 -1.65; Si 5.20 0.91 -0.01; Si -0.39 0.91 -0.01; Si 5.21 6.07 -0.01; Si -0.39 6.07 -0.01; Si 3.19 3.49 0.00; Si 8.79 3.49 0.00; Si 3.19 8.65 0.00; Si -2.41 8.65 0.00; Ni 1.06 2.65 -0.09; Ni 6.66 2.65 -0.09; Ni 1.06 7.81 -0.09; Ni 6.66 7.81 -0.09; Ni 1.74 0.07 -0.09; Ni 7.34 0.07 -0.09; Ni 1.74 5.23 -0.09; Ni 7.34 5.23 -0.09"}, "layers": [{"copies": 1, "per_nm²": 0.9, "each_further_copy_eV": {"rev-vdW-DF2": 2.82, "r²SCAN+rVV10": 3.03, "optB88-vdW": 2.84, "RPBE": 3.46, "range": "0.64 eV, 21% of their mean size (0.21 eV without RPBE)", "signs": "agree"}, "in_rev-vdW-DF2": {"copies_by_their_bonds": {"C to 1 Ni and 1 Si; C to 1 Ni and 2 Si": 1}, "bonds_to_the_slab_Å": {"C–Ni": "2.11 to 2.13", "C–Si": "1.91 to 1.97"}, "mean_bader_charge_e": -2.01, "work_function_eV": 4.82, "largest_move_of_a_slab_atom_Å": 0.5, "the_last_copy's_wavenumbers_cm-1": "302 343 407 507 607 717 1041 1060 3029", "structure_Å": "C -0.88 2.80 0.73; C -0.12 3.94 1.20; H 0.32 3.94 2.21"}}, {"copies": 2, "per_nm²": 1.7, "mean_of_all_copies_eV": {"rev-vdW-DF2": 2.59, "r²SCAN+rVV10": 2.75, "optB88-vdW": 2.59, "RPBE": 3.25}, "in_rev-vdW-DF2": {"copies_by_their_bonds": {"C to 1 Ni and 1 Si; C to 1 Ni and 2 Si": 1, "C to 1 Ni and 1 Si; C to 2 Ni and 1 Si": 1}, "bonds_to_the_slab_Å": {"C–Ni": "1.96 to 2.20", "C–Si": "1.82 to 1.92"}, "to_the_nearest_other_copy_Å": "3.30", "mean_bader_charge_e": -1.9, "work_function_eV": 4.6, "largest_move_of_a_slab_atom_Å": 0.98, "the_last_copy_is_bonded": "C to 1 Ni and 1 Si; C to 2 Ni and 1 Si", "the_last_copy's_wavenumbers_cm-1": "246 296 369 593 602 734 1060 1351 2997", "structure_Å": "C -0.98 7.72 0.83; C -0.18 8.74 1.43; H 0.37 8.61 2.37; C 4.68 2.73 0.52; C 5.10 1.71 1.35; H 5.14 1.83 2.45"}}, {"copies": 4, "per_nm²": 3.5, "mean_of_all_copies_eV": {"rev-vdW-DF2": 2.61, "r²SCAN+rVV10": 2.77, "optB88-vdW": 2.61, "RPBE": 3.26}, "in_rev-vdW-DF2": {"copies_by_their_bonds": {"C to 1 Ni and 1 Si; C to 2 Ni and 1 Si": 2, "C to 1 Ni and 1 Si; C to 1 Ni and 2 Si": 2}, "bonds_to_the_slab_Å": {"C–Ni": "1.98 to 2.23", "C–Si": "1.83 to 1.92"}, "to_the_nearest_other_copy_Å": "3.30 to 3.31", "mean_bader_charge_e": -1.9, "work_function_eV": 4.23, "largest_move_of_a_slab_atom_Å": 0.97, "the_last_copy_is_bonded": "C to 1 Ni and 1 Si; C to 1 Ni and 2 Si", "the_last_copy's_wavenumbers_cm-1": "317 367 428 554 616 694 1070 1176 3025", "structure_Å": "C 4.65 2.72 0.54; C 5.06 1.70 1.37; H 5.07 1.80 2.46; C -0.95 2.73 0.54; C -0.54 1.70 1.37; H -0.54 1.80 2.46; C 4.62 7.71 0.81; C 5.42 8.73 1.41; H 6.00 8.59 2.33; C -0.98 7.71 0.81; C -0.18 8.73 1.40; H 0.39 8.59 2.33"}}, {"copies": 5, "per_nm²": 4.3, "mean_of_all_copies_eV": {"rev-vdW-DF2": 2.78, "r²SCAN+rVV10": 2.96, "optB88-vdW": 2.77, "RPBE": 3.45}, "in_rev-vdW-DF2": {"copies_by_their_bonds": {"C to 1 Ni and 1 Si; C to 1 Ni and 2 Si": 3, "C to 1 Ni and 1 Si; C to 2 Ni and 1 Si": 2}, "bonds_to_the_slab_Å": {"C–Ni": "1.94 to 2.22", "C–Si": "1.83 to 1.94"}, "to_the_nearest_other_copy_Å": "3.03 to 3.34", "mean_bader_charge_e": -1.97, "work_function_eV": 4.19, "largest_move_of_a_slab_atom_Å": 1.19, "the_last_copy_is_bonded": "C to 1 Ni and 1 Si; C to 1 Ni and 2 Si", "the_last_copy's_wavenumbers_cm-1": "262 341 422 523 623 691 1078 1108 3021", "structure_Å": "C -1.00 7.54 0.82; C -0.17 8.52 1.44; H 0.45 8.33 2.33; C 4.74 2.47 0.42; C 5.25 1.54 1.31; H 5.27 1.71 2.39; C 3.71 5.29 0.89; C 2.85 6.29 1.39; H 2.22 6.16 2.27; C 3.82 10.41 0.41; C 3.36 9.48 1.31; H 3.42 9.61 2.40; C -0.83 2.96 0.83; C -0.12 4.15 1.24; H 0.39 4.17 2.21"}}, {"copies": 7, "per_nm²": 6.1, "mean_of_all_copies_eV": {"rev-vdW-DF2": 3.04, "r²SCAN+rVV10": 3.26, "optB88-vdW": 3.0, "RPBE": 3.69}, "in_rev-vdW-DF2": {"copies_by_their_bonds": {"C to 1 Ni and 1 Si; C to 1 Ni and 2 Si": 3, "C to 1 Ni and 1 Si; C to 2 Ni and 1 Si": 2, "C to 1 Ni; C to 1 Ni and 1 Si": 1, "C to 1 Ni; C to 2 Ni": 1}, "bonds_to_the_slab_Å": {"C–Ni": "1.88 to 2.28", "C–Si": "1.83 to 1.93"}, "to_the_nearest_other_copy_Å": "3.02 to 3.44", "mean_bader_charge_e": -1.62, "work_function_eV": 4.12, "largest_move_of_a_slab_atom_Å": 1.15, "the_last_copy_is_bonded": "C to 1 Ni and 1 Si; C to 2 Ni and 1 Si", "the_last_copy's_wavenumbers_cm-1": "228 323 370 597 609 725 1065 1315 2989", "structure_Å": "C 3.70 5.29 0.89; C 2.85 6.31 1.37; H 2.18 6.19 2.23; C -0.85 3.07 0.97; C -0.14 4.25 1.31; H 0.48 4.30 2.21; C 3.92 10.46 0.40; C 3.46 9.49 1.28; H 3.51 9.60 2.38; C -4.80 10.78 2.08; C -3.80 10.03 2.27; H -3.20 9.39 2.90; C -0.99 7.59 0.80; C -0.15 8.56 1.41; H 0.49 8.36 2.29; C 6.98 6.62 1.47; C 7.53 5.62 2.02; H 7.92 5.05 2.85; C 4.72 2.49 0.39; C 5.23 1.58 1.30; H 5.23 1.78 2.38"}}, {"copies": 8, "per_nm²": 6.9, "mean_of_all_copies_eV": {"rev-vdW-DF2": 3.12, "r²SCAN+rVV10": 3.35, "optB88-vdW": 3.07, "RPBE": 3.76}, "in_rev-vdW-DF2": {"copies_by_their_bonds": {"C to 1 Ni and 1 Si; C to 1 Ni and 2 Si": 3, "C to 1 Ni and 1 Si; C to 2 Ni and 1 Si": 2, "C to 2 Ni; C to 2 Ni and 1 Si": 1, "C to 1 Si": 1, "C to 1 Ni; C to 1 Ni and 1 Si": 1}, "bonds_to_the_slab_Å": {"C–Ni": "1.99 to 2.31", "C–Si": "1.83 to 1.93"}, "to_the_nearest_other_copy_Å": "2.94 to 3.10", "mean_bader_charge_e": -1.59, "work_function_eV": 4.03, "largest_move_of_a_slab_atom_Å": 1.11, "the_last_copy_is_bonded": "C to 1 Ni; C to 1 Ni and 1 Si", "the_last_copy's_wavenumbers_cm-1": "118 259 291 395 480 641 763 1790 3232", "structure_Å": "C 4.59 2.51 0.38; C 5.19 1.61 1.26; H 5.18 1.78 2.34; C -0.88 3.08 0.97; C -0.16 4.27 1.29; H 0.45 4.32 2.20; C -0.95 7.61 0.79; C -0.12 8.58 1.40; H 0.53 8.39 2.27; C 3.90 10.46 0.41; C 3.44 9.49 1.29; H 3.50 9.61 2.39; C 3.49 5.26 0.90; C 2.74 6.35 1.36; H 2.10 6.29 2.26; C 6.25 6.20 1.37; C 7.51 6.52 1.49; H 8.28 6.71 2.22; C 2.74 3.07 2.74; C 2.45 2.87 3.91; H 2.21 2.69 4.94; C 0.77 0.40 2.04; C 1.76 -0.36 2.22; H 2.35 -0.98 2.88"}}, {"copies": 10, "per_nm²": 8.7, "mean_of_all_copies_eV": {"rev-vdW-DF2": 3.4, "r²SCAN+rVV10": 3.65, "optB88-vdW": 3.34, "RPBE": 4.03}, "in_rev-vdW-DF2": {"copies_by_their_bonds": {"C to 1 Ni and 1 Si; C to 1 Ni and 2 Si": 3, "C to 1 Si": 2, "C to 1 Ni and 1 Si; C to 2 Ni and 1 Si": 2, "C to 1 Ni and 1 Si": 1, "C to 2 Ni; C to 2 Ni and 1 Si": 1, "C to 1 Ni; C to 1 Ni and 1 Si": 1}, "bonds_to_the_slab_Å": {"C–Ni": "1.93 to 2.24", "C–Si": "1.82 to 2.03"}, "to_the_nearest_other_copy_Å": "2.91 to 2.99", "mean_bader_charge_e": -1.39, "work_function_eV": 3.88, "largest_move_of_a_slab_atom_Å": 1.25, "the_last_copy_is_bonded": "C to 1 Ni; C to 1 Ni and 1 Si", "the_last_copy's_wavenumbers_cm-1": "165 242 293 402 457 592 776 1827 3278", "structure_Å": "C -0.53 1.10 3.02; C -0.67 1.00 4.22; H -0.79 0.91 5.28; C -0.86 7.56 0.69; C -0.01 8.54 1.29; H 0.57 8.37 2.20; C 4.47 2.46 0.42; C 5.07 1.55 1.28; H 5.05 1.70 2.37; C 2.73 3.27 2.83; C 2.49 3.25 4.02; H 2.28 3.23 5.07; C 3.50 5.25 0.85; C 2.75 6.36 1.30; H 2.11 6.31 2.20; C -0.84 3.05 0.83; C -0.17 4.24 1.23; H 0.36 4.28 2.19; C 7.56 3.18 1.61; C 7.74 3.32 2.82; H 7.90 3.44 3.87; C 3.95 10.46 0.42; C 3.42 9.48 1.25; H 3.42 9.59 2.34; C 6.24 6.26 1.32; C 7.50 6.60 1.43; H 8.27 6.75 2.17; C 2.77 -0.74 1.69; C 2.16 0.17 2.30; H 1.88 0.77 3.15"}}, {"copies": 12, "per_nm²": 10.4, "mean_of_all_copies_eV": {"rev-vdW-DF2": 3.59, "r²SCAN+rVV10": 3.86, "optB88-vdW": 3.52, "RPBE": 4.27}, "in_rev-vdW-DF2": {"copies_by_their_bonds": {"C to 1 Si": 3, "C to 1 Ni and 1 Si; C to 1 Ni and 2 Si": 3, "C to 1 Ni and 1 Si; C to 2 Ni and 1 Si": 2, "C to 1 Ni and 1 Si; C to 2 Ni and 2 Si": 1, "C to 2 Ni; C to 2 Ni and 2 Si": 1, "C to 1 Ni; C to 1 Ni and 1 Si": 1, "C to 1 Ni and 1 Si": 1}, "bonds_to_the_slab_Å": {"C–Ni": "1.92 to 2.23", "C–Si": "1.83 to 1.98"}, "to_the_nearest_other_copy_Å": "2.72 to 2.96", "mean_bader_charge_e": -1.45, "work_function_eV": 3.67, "largest_move_of_a_slab_atom_Å": 1.18, "the_last_copy_is_bonded": "C to 1 Ni and 1 Si", "the_last_copy's_wavenumbers_cm-1": "92 125 282 304 391 557 638 1909 3351", "structure_Å": "C 3.67 10.42 0.40; C 2.92 9.60 1.23; H 2.72 9.84 2.29; C -0.44 0.65 3.00; C -0.40 0.49 4.21; H -0.36 0.33 5.27; C -2.24 5.05 0.51; C -2.93 6.03 1.27; H -3.35 5.81 2.25; C -0.71 2.72 0.90; C 0.06 3.84 1.37; H 0.59 3.79 2.33; C 2.85 3.24 2.80; C 2.72 3.13 4.01; H 2.60 3.05 5.07; C -0.62 7.36 0.70; C 0.05 8.48 1.25; H 0.65 8.43 2.16; C 3.50 5.23 0.71; C 2.62 6.26 1.22; H 2.00 6.13 2.12; C 5.00 7.74 0.50; C 5.91 8.68 1.07; H 6.22 8.50 2.12; C 2.92 -1.06 1.70; C 2.55 0.03 2.18; H 2.47 0.88 2.83; C 4.47 2.40 0.40; C 5.05 1.44 1.21; H 5.03 1.54 2.30; C 5.53 5.74 2.64; C 5.64 5.70 3.86; H 5.73 5.65 4.92; C 7.54 2.67 1.81; C 7.81 2.59 3.01; H 8.08 2.52 4.05"}}, {"copies": 13, "per_nm²": 11.3, "mean_of_all_copies_eV": {"rev-vdW-DF2": 3.67, "r²SCAN+rVV10": 3.95, "optB88-vdW": 3.59, "RPBE": 4.34}, "in_rev-vdW-DF2": {"copies_by_their_bonds": {"C to 1 Si": 4, "C to 1 Ni and 1 Si; C to 2 Ni and 2 Si": 4, "C to 1 Ni and 1 Si; C to 2 Ni and 1 Si": 2, "C to 2 Ni; C to 2 Ni and 2 Si": 1, "C to 1 Ni; C to 1 Ni and 1 Si": 1, "C to 1 Ni and 1 Si": 1}, "bonds_to_the_slab_Å": {"C–Ni": "1.92 to 2.35", "C–Si": "1.83 to 1.98"}, "to_the_nearest_other_copy_Å": "2.75 to 2.96", "mean_bader_charge_e": -1.39, "work_function_eV": 3.7, "largest_move_of_a_slab_atom_Å": 1.18, "the_last_copy_is_bonded": "C to 1 Ni and 1 Si", "the_last_copy's_wavenumbers_cm-1": "98 127 284 303 395 564 639 1913 3352", "structure_Å": "C 5.54 5.74 2.65; C 5.64 5.67 3.86; H 5.72 5.61 4.93; C -0.45 0.68 2.93; C -0.39 0.57 4.14; H -0.35 0.47 5.20; C 3.63 10.36 0.36; C 2.84 9.57 1.19; H 2.61 9.83 2.23; C -0.70 2.63 0.72; C 0.09 3.67 1.31; H 0.57 3.49 2.28; C 4.48 2.41 0.38; C 5.07 1.45 1.19; H 5.04 1.54 2.28; C -2.18 5.08 0.59; C -2.95 6.08 1.28; H -3.40 5.89 2.26; C -0.25 5.94 2.89; C -0.19 6.23 4.07; H -0.13 6.48 5.11; C -0.64 7.40 0.53; C -0.05 8.53 1.16; H 0.44 8.45 2.15; C 2.87 3.23 2.78; C 2.74 3.16 3.99; H 2.62 3.11 5.05; C 4.99 7.74 0.49; C 5.90 8.69 1.06; H 6.22 8.53 2.10; C 2.91 -1.04 1.68; C 2.55 0.06 2.14; H 2.47 0.92 2.78; C 3.54 5.21 0.69; C 2.69 6.22 1.29; H 2.16 6.08 2.25; C 7.56 2.62 1.80; C 7.85 2.53 2.99; H 8.15 2.45 4.02"}}, {"copies": 14, "per_nm²": 12.1, "mean_of_all_copies_eV": {"rev-vdW-DF2": 4.05, "r²SCAN+rVV10": 4.36, "optB88-vdW": 3.97, "RPBE": 4.72}, "in_rev-vdW-DF2": {"copies_by_their_bonds": {"C to 1 Si": 6, "C to 1 Ni; C to 2 Ni": 2, "C to 1 Ni; C to 2 Ni and 1 Si": 2, "C to 1 Ni and 1 Si; C to 2 Ni and 2 Si": 2, "C to 1 Ni and 2 Si; C to 2 Ni and 1 Si": 2}, "bonds_to_the_slab_Å": {"C–Ni": "1.84 to 2.35", "C–Si": "1.82 to 2.16"}, "to_the_nearest_other_copy_Å": "2.78 to 3.02", "mean_bader_charge_e": -1.08, "work_function_eV": 3.25, "largest_move_of_a_slab_atom_Å": 1.42, "the_last_copy_is_bonded": "C to 1 Si", "the_last_copy's_wavenumbers_cm-1": "122 156 305 328 427 592 608 2010 3359", "structure_Å": "C 7.45 6.42 1.36; C 7.62 7.50 2.00; H 7.92 8.02 2.90; C 4.96 5.92 3.03; C 4.86 6.09 4.23; H 4.76 6.22 5.29; C 1.85 6.42 1.36; C 2.03 7.50 2.00; H 2.32 8.02 2.90; C 7.80 1.87 1.12; C 7.65 0.71 1.66; H 7.68 0.14 2.58; C 2.36 3.80 3.10; C 2.05 3.81 4.28; H 1.77 3.87 5.32; C 2.20 1.87 1.12; C 2.05 0.70 1.65; H 2.08 0.14 2.58; C 4.83 7.41 0.41; C 4.71 8.53 1.23; H 4.83 8.54 2.32; C 7.96 3.80 3.10; C 7.65 3.81 4.28; H 7.38 3.87 5.32; C -1.43 4.32 0.52; C -0.08 3.75 0.83; H 0.04 3.43 1.89; C 10.45 0.97 1.84; C 10.40 1.12 3.05; H 10.32 1.30 4.10; C -0.64 5.92 3.03; C -0.74 6.09 4.23; H -0.83 6.22 5.29; C -0.77 7.41 0.41; C -0.89 8.53 1.24; H -0.78 8.54 2.32; C 4.17 4.31 0.52; C 5.52 3.75 0.83; H 5.64 3.43 1.89; C 4.85 0.97 1.84; C 4.80 1.11 3.05; H 4.71 1.29 4.10"}}], "denser_layers": "The search stopped once further copies bound over 3.5 eV more weakly than a lone one on PET-MAD. ", "lower_structures": ["In rev-vdW-DF2, with 13 in the cell, a start in which one of the slab's atoms left its site ended 0.91 eV a cell lower, so that layer is at best metastable.", "In rev-vdW-DF2, with 14 in the cell, a start in which one of the slab's atoms left its site ended 0.69 eV a cell lower, so that layer is at best metastable."], "doubts": ["Some of these results are doubtful; see the notes after them."], "notes_on_the_results": {"doubts": ["With 2, 4, 5, 7, 8, 10, 12, 13, 14 in the cell, atoms of the slab move by up to 1.4 Å, which the listed structures don't show. So those energies include a lifting of atoms or a rebuilding of the face, which wasn't searched for itself. They can lie several eV a cell above the lowest, so no further copy's energy is listed between such a row and the next."]}, "run_times": ["a search for a fragment's layers with the learned potential PET-MAD (122 atoms): 5,917 s on 16 vCPUs (AMD EPYC).", "anneals by molecular dynamics, and relaxations with a learned potential, and not DFT, 10 runs (83 to 122 atoms): 104 to 138 s each on one shared H100.", "relaxations with a learned potential, and not DFT, 10 runs (83 to 122 atoms): 1 to 3 s each on one shared H100.", "rev-vdW-DF2 relaxation of a slab in our DFT code, 41 runs (80 to 122 atoms): 40 to 875 s each on 16 vCPUs (AMD EPYC, Intel Xeon).", "rev-vdW-DF2 single point on a slab in our DFT code, with a search for lower electronic states, 12 runs (80 to 122 atoms): 38 to 889 s each on 16 vCPUs (AMD EPYC, Intel Xeon).", "r²SCAN+rVV10 single point on a slab in our DFT code, with a search for lower electronic states, 11 runs (80 to 122 atoms): 134 to 477 s each on 16 vCPUs (AMD EPYC, Intel Xeon).", "optB88-vdW single point on a slab in our DFT code, with a search for lower electronic states, 11 runs (80 to 122 atoms): 35 to 202 s each on 16 vCPUs (AMD EPYC, Intel Xeon).", "RPBE single point on a slab in our DFT code, with a search for lower electronic states, 11 runs (80 to 122 atoms): 28 to 119 s each on 16 vCPUs (AMD EPYC, Intel Xeon).", "rev-vdW-DF2 force constants of an adsorbate by finite differences in our DFT code, 10 runs (83 to 122 atoms): 263 to 1,658 s each on 16 vCPUs (AMD EPYC, Intel Xeon)."]}